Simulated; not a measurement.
{"formula": "Rb2CeCuF8", "space_group": "P-1", "property": "orbital make-up of the electronic states", "method": {"name": "r²SCAN+U (U = 3 eV on Cu), with Löwdin's projections of the states", "program": "our DFT code", "known_error": "In our tests on eleven compounds of Cr to Ni, VASP's U, which acts on other orbitals than our DFT code's, gave the d states 1 to 9 points more of the valence edge, in one made the lowest empty state another band's, and moved the d states' centre up by up to 0.4 eV and the anion's p down by up to 0.6 in the five where those were compared, while another choice of orbitals often changes a share by 10 to 60% of itself."}, "notes": ["Our DFT code projects the states on free atoms' orbitals, made orthogonal by Löwdin's method, and our own script averages over energy, so counts and shares are approximate.", "A shell's centre is the mean energy of the middle 80% of its filled states, over all its element's atoms, and its marks are the means around their 10% and 90% points. Its count includes its share of the bonds, so a formally empty shell has one too.", "What a shell has below the lowest energy that is counted, as in the 2s bands of N, O and F, is left out, so its count can be short.", "Energies are from the valence-band top, and states are counted down to −12 eV, or −17 for Rb 4p. A shell may have gaps between its marks, so its centre is a mean and needn't be a level. Weight in a distant band can pull a mark far out, and the centre too.", "The U lowers the filled states of the shell that it acts on and raises the empty ones, so these figures depend on its size.", "The shares of the highest filled and the lowest empty state are means over any states that are degenerate with them. Those within 0.3 eV can differ, since a flatter band nearby can outweigh that state.", "The rest of the states lies in shells that aren't named, such as most elements' outer s, or in no orbital, as between the atoms. Most metals' empty p shells aren't projected on, so their neighbours' counts and shares take in part of that weight.", "The d shell of Ce is wide enough to take in part of the neighbours' states, so its weight in the filled states can be too high.", "These states are calculated without spin–orbit coupling, which would split Ce 4f and Rb 4p.", "The remaining notes are on the crystal's structure and ground state.", "In our tests on five chlorides and bromides, the gap in r²SCAN with a U was up to 1.5 eV too narrow. We have tested no fluoride, whose gap may be several eV too narrow.", "r²SCAN+U can choose the wrong magnetic order, or give one to a crystal that really has none."], "caution": "The crystal's structure or ground state is in some doubt; see the notes after the results.", "values": {"filled_shells": {"Rb 4p": {"electrons_per_atom": 6.0, "centre_eV": -7.46, "lower_mark_eV": -7.7, "upper_mark_eV": -7.0}, "Ce 5d": {"electrons_per_atom": 1.1, "centre_eV": -3.41, "lower_mark_eV": -4.3, "upper_mark_eV": -2.3}, "Ce 4f": {"electrons_per_atom": 0.8, "centre_eV": -2.2, "lower_mark_eV": -3.3, "upper_mark_eV": -1.4}, "Cu 3d": {"electrons_per_atom": 9.1, "centre_eV": -2.38, "lower_mark_eV": -4.5, "upper_mark_eV": -0.5}, "F 2p": {"electrons_per_atom": 5.6, "centre_eV": -2.22, "lower_mark_eV": -3.8, "upper_mark_eV": -0.9}}, "shares_within_0.3_eV_of_the_valence_band_top_percent": {"F 2p": 66, "Cu 3d": 28, "Ce 4f": 2, "the rest": 4}, "shares_within_0.3_eV_of_the_conduction_band_bottom_percent": {"Ce 4f": 96, "F 2p": 3, "the rest": 1}, "shares_of_the_highest_filled_state_percent": {"F 2p": 67, "Cu 3d": 27, "Ce 4f": 3, "the rest": 3}, "shares_of_the_lowest_empty_state_percent": {"Ce 4f": 99}, "other_spins_edge_below_the_valence_band_top_eV": 0.35, "other_spins_edge_above_the_conduction_band_bottom_eV": 0.01, "top_and_bottom_have_opposite_spins": false}, "structure": {"cell": {"a": 4.045, "b": 6.998, "c": 7.757, "alpha": 78.21, "beta": 67.46, "gamma": 78.73}, "sites": [["Rb", "2i", 0.4833, 0.4437, 0.2701], ["Ce", "1a", 0, 0, 0], ["Cu", "1b", 0, 0, 0.5], ["F", "2i", -0.2294, 0.0077, 0.3164], ["F", "2i", -0.0305, 0.3109, 0.903], ["F", "2i", 0.1263, 0.7316, 0.5012], ["F", "2i", 0.6136, 0.8712, 0.8984]], "relaxed_in": "r²SCAN+U (U = 3 eV on Cu)", "starting_structure": "a calculated one from the Alexandria database"}, "ground_state": {"method": "r²SCAN+U", "program": "our DFT code", "energy_above_hull_meV_per_atom": 53, "magnetic_order": "ferromagnetic", "kind_of_order_is_decided_in_this_method": false}, "notes_on_the_results": {"notes": ["The highest energy at which Rb 4p holds most of the states is −7.18 eV, and the next band begins 1.70 eV above that.", "The remaining notes are on the crystal's structure and ground state.", "The crystal's relaxation moved far from the starting structure.", "The magnetic order is undecided, since the lowest states are too close to rank with confidence.", "The electrons with a U may settle in several states, and this is the lowest that a search found in this cell."]}, "run_times": {"this_property": ["Our DFT code, r²SCAN+U single point with density of states (12 atoms, 112 k-points, 896-point k-mesh for the density of states, spin-polarised): 88 s on 16 vCPUs (Intel Xeon)."]}}